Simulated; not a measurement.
{"formula": "RbHgSbCl6", "space_group": "P312", "property": "Mössbauer parameters", "of": {"nucleus": "121Sb"}, "method": {"name": "r²SCAN+rVV10", "program": "dft", "known_error": "In our tests its isomer shifts missed 16 measured ones by 0.5 mm/s on average, and its quadrupole couplings missed 83 measured ones of various elements, three of them Sb's, by 10% in the median."}, "notes": ["The parameters are for atoms at rest. Velocities are for the γ ray of 37.13 keV. The coupling is eQVzz, for the ground level's tabulated quadrupole moment Q of −543 mb (Stone, IAEA, INDC(NDS)-0833, 2021).", "The isomer shift is against InSb, from the density at the nucleus by a straight line that is fitted to the measured shifts of 16 sites. In our tests that line put InSb itself at +0.47 mm/s, and not at zero. How well it ranks similar crystals hasn't been tested.", "Spin–orbit coupling is left out, which can move the gradients at and beside Hg and Sb. In our tests it moved some heavy elements' by next to nothing, and Bi's in Bi₂Se₃ by over half.", "The remaining notes are on the crystal's structure and ground state.", "The gap of a halide in r²SCAN+rVV10 is typically 25 to 35% too narrow, by our tests."], "structure": {"cell": {"a": 6.952, "c": 6.894}, "sites": [["Rb", "1a", 0, 0, 0], ["Hg", "1d", "1/3", "2/3", 0.5], ["Sb", "1f", "2/3", "1/3", 0.5], ["Cl", "6l", 0.377, 0.0013, 0.2762]], "relaxed_in": "r²SCAN+rVV10", "starting_structure": "a calculated one from the Alexandria database"}, "values": {"sites": {"Sb": {"isomer_shift_mm_per_s": -10.88, "quadrupole_coupling_mm_per_s": -0.02, "Vzz_1e21_V_per_m2": 0.054, "asymmetry": 0, "Vzz_axis": "along c"}}}, "ground_state": {"method": "r²SCAN+rVV10", "program": "dft", "energy_above_hull_meV_per_atom": 61, "magnetic_order": "none"}, "notes_on_the_results": {"notes": ["By Löwdin's projections, Sb's valence shell holds 1.97 s and 1.91 p electrons, of which the p orbital along the axis of Vzz holds 0.63 electrons, and the two across it 0.64 each on average. These counts move charge from anions to cations, so they compare only between sites with like neighbours, and to about 0.03 electron. In our tests an imbalance of under 0.2 electron followed the gradient poorly. In a few test crystals an s electron was worth about −19 mm/s of shift, and a p electron +1."]}, "run_times": {"this_property": ["r²SCAN+rVV10 single point with electric field gradients (9 atoms, 150 k-points): 24 s on 4 vCPUs (Intel Xeon).", "r²SCAN+rVV10 single point (9 atoms, 150 k-points): 33 s on 4 vCPUs (Intel Xeon).", "Together these used 3.8 vCPU-minutes."]}}